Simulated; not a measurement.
{"title": "The residual resistivity of RhAl (CsCl type) with Mg on sites of Al, 11.8 for each 100 of all its sites, which is 24% of its Al sites", "composition, at.%": {"Rh": 50.0, "Al": 38.2, "Mg": 11.8}, "the perfect crystal": "RhAl (CsCl type), Pm-3m (221)", "series": ["The residual resistivity of RhAl (CsCl type) with Mg on sites of Al", "The residual resistivity of RhAl (CsCl type) with defects, about 12 for each 100 of all the crystal's sites", "The residual resistivity of aluminides with Mg on sites of Al, about 12 for each 100 of all the crystal's sites"], "method": "The Kubo–Greenwood formula, summed by our own script on the levels and velocities of plane-wave PAW DFT in VASP 6.6.1, in r²SCAN, PBEsol and LDA, all on structures that PBEsol relaxed at 400 eV on 2×2×2 k-points. Each method has one self-consistent run on each cell, on 8 other inequivalent k-points, at 400 eV, with a Gaussian smearing of 0.1 eV and the PBE PAW datasets Mg, Al and Rh. The runs have no spin, and no moments were tried. A periodic cell conducts perfectly by itself, so each one's conductivity, as a mean over directions, was summed with an added scattering rate η of 0.1 to 0.5 eV (a Lorentzian's half width), and fitted to 1/(ρ + aη) + cη. The result is the cells' mean ρ, and the extrapolation is our own. The atoms are at rest, so it leaves out phonons, as well as grain boundaries, surfaces, spin–orbit coupling and localisation beyond the cell.", "structures found by": "Three supercells of different shapes each had 106 Rh and 106 Al sites. In each, 25 random Al atoms were replaced by Mg. Each cell was shaken and relaxed on the learned potential PET-MAD, and PBEsol then relaxed its atoms and its cell. The disorder is frozen in, and wasn't annealed. We didn't calculate whether the crystal would hold so much, or would hold it in this form, so a real film may instead have other defects, clusters or a second phase.", "our tests": "We compared about 680 of our results with about 3 defects for each 100 sites, in PBEsol, with the dilute limit by another method and program, which they needn't match exactly. In hosts with ample carriers, about 530 defects with no spin gave a median of 0.99 times that limit, with four fifths between 0.78 and 1.22 times, and all between 0.3 and 2.5. Another 70 weak scatterers, whose limit is under 5 µΩ·cm, gave 0.8 to 2.3 times, and 34 that were run with spin 0.2 to 1.9. In semimetals and other hosts with few carriers, 46 gave 0.1 to 3.3 times. That leaves out the cases that we call unresolved and ten whose guests lay in another place, and no larger amount was compared. The functionals share these errors, so their spread is no bound on them.", "lab check": "This method narrowly passed its lab check on crystals. r²SCAN (or PBEsol, for three with moments) was off by a factor of 1.32 on average, where our limit for passing is 1.35, against the measured residual resistivities of 21 crystals with 2 to 26% of vacancies or solutes. It gave 0.6 to 1.3 times the measured value, but 3.5 times for one nitride whose perfect crystal is unstable. It put in the right order all ten pairs that differ only in amount, and whose measured values differ by over 20%. None had interstitials or exchanged atoms, and none was of NiAl, TiN, Ru, Mo, Rh or Ir.", "doubts": ["The perfect crystal should give zero, but gives 0.66 µΩ·cm in r²SCAN, 0.73 µΩ·cm in PBEsol and 0.71 µΩ·cm in LDA, as the fit can take low transitions between a crystal's own bands for scattering. This value may be too high by about as much.", "Some of these results are doubtful; see the notes after them."], "the methods' range, as % of their mean": 7, "the first cell": {"vectors, Å": [[0.003, -11.973, 5.986], [2.989, -5.983, -11.964], [14.964, 2.991, 2.996]], "atoms, Å": [["Mg", 4.49, -13.45, -1.51], ["Mg", 4.49, -10.48, -4.47], ["Mg", 4.5, -7.49, -7.49], ["Mg", 4.49, -4.48, -4.47], ["Mg", 4.49, -4.47, -1.49], ["Mg", 4.49, -1.5, -1.48], ["Mg", 7.48, -10.47, 4.5], ["Mg", 7.48, -7.46, -4.48], ["Mg", 10.48, -13.47, -4.48], ["Mg", 7.48, -4.49, -4.48], ["Mg", 10.48, -10.47, -7.47], ["Mg", 7.5, -13.48, 1.5], ["Mg", 7.48, -1.5, 1.51], ["Mg", 10.48, -10.47, -1.49], ["Mg", 10.46, -1.5, -4.49], ["Mg", 13.48, -10.48, -4.48], ["Mg", 16.44, -10.47, -4.47], ["Mg", 13.46, -1.48, 1.52], ["Mg", 13.47, -1.5, 4.48], ["Mg", 13.46, 1.48, 1.5], ["Mg", 16.46, -10.48, -1.51], ["Mg", 16.46, -7.5, -4.5], ["Mg", 16.45, -4.48, -1.49], ["Mg", 16.46, -1.49, -4.47], ["Mg", 1.51, -4.5, -4.5], ["Al", 4.47, -10.46, -7.46], ["Al", 4.49, -16.46, -4.49], ["Al", 4.48, -13.46, -4.47], ["Al", 4.49, -10.49, -1.5], ["Al", 4.49, -10.47, 1.5], ["Al", 4.5, -10.49, 4.49], ["Al", 4.49, -7.48, -4.5], ["Al", 4.49, -7.47, -1.48], ["Al", 4.49, -7.47, 1.5], ["Al", 4.5, -7.48, 4.49], ["Al", 4.47, -4.48, -7.47], ["Al", 4.5, -4.49, 1.49], ["Al", 7.5, -10.47, -7.47], ["Al", 4.51, -13.48, 1.5], ["Al", 4.5, -1.5, 1.49], ["Al", 7.48, -16.46, -4.49], ["Al", 7.49, -13.47, -4.49], ["Al", 7.47, -13.46, -1.48], ["Al", 7.47, -10.46, -4.48], ["Al", 7.49, -10.47, -1.49], ["Al", 7.48, -10.49, 1.52], ["Al", 7.47, -7.48, -7.45], ["Al", 7.49, -7.49, -1.5], ["Al", 7.48, -7.48, 1.51], ["Al", 7.49, -7.48, 4.51], ["Al", 7.48, -4.49, -7.47], ["Al", 7.47, -4.49, -1.5], ["Al", 7.49, -4.47, 1.53], ["Al", 7.47, -1.47, -1.49], ["Al", 10.47, -7.5, -7.48], ["Al", 7.48, -10.48, 7.47], ["Al", 10.47, -13.45, -1.49], ["Al", 10.49, -10.49, -4.48], ["Al", 10.47, -10.49, 1.49], ["Al", 10.46, -10.48, 4.49], ["Al", 10.45, -7.48, -4.48], ["Al", 10.47, -7.5, -1.48], ["Al", 10.48, -7.48, 1.5], ["Al", 10.48, -7.49, 4.49], ["Al", 13.46, -13.46, -4.48], ["Al", 10.48, -4.49, -7.48], ["Al", 10.45, -4.47, -4.48], ["Al", 10.48, -4.49, -1.49], ["Al", 10.47, -4.49, 1.5], ["Al", 10.46, -4.49, 4.51], ["Al", 10.47, -1.5, -1.51], ["Al", 10.47, -1.5, 1.5], ["Al", 13.47, -7.48, -7.47], ["Al", 10.48, 1.49, 1.5], ["Al", 13.47, -13.48, -1.48], ["Al", 13.46, -10.48, -1.51], ["Al", 13.46, -10.47, 1.5], ["Al", 13.46, -10.48, 4.51], ["Al", 13.48, -7.49, -4.48], ["Al", 13.46, -7.47, -1.48], ["Al", 13.46, -7.48, 1.51], ["Al", 13.47, -7.49, 4.49], ["Al", 13.47, -7.49, 7.48], ["Al", 13.46, -4.49, -7.47], ["Al", 13.46, -4.49, -4.48], ["Al", 13.48, -4.49, -1.49], ["Al", 13.47, -4.47, 1.5], ["Al", 13.47, -4.47, 4.51], ["Al", 13.46, -1.49, -4.48], ["Al", 13.48, -1.49, -1.48], ["Al", 16.46, -4.51, -7.49], ["Al", 16.46, -13.46, -1.48], ["Al", 16.47, -10.49, 1.48], ["Al", 1.49, -13.48, 1.49], ["Al", 16.47, -7.48, -1.5], ["Al", 1.49, -10.47, -1.49], ["Al", 1.49, -10.47, 1.5], ["Al", 1.5, -10.48, 4.48], ["Al", 16.48, -4.49, -4.47], ["Al", 1.49, -7.48, -1.5], ["Al", 1.51, -7.49, 1.5], ["Al", 4.48, -13.47, -7.47], ["Al", 1.5, -4.48, -1.52], ["Al", 1.49, -4.49, 1.5], ["Al", 1.49, -1.49, -1.5], ["Al", 4.49, -7.48, -10.45], ["Rh", 0.1, -6.02, 2.96], ["Rh", 0.02, -11.96, 5.98], ["Rh", 3.05, -15.02, -6.0], ["Rh", 3.03, -14.99, -3.03], ["Rh", 3.06, -11.99, -5.98], ["Rh", 2.95, -11.94, -2.95], ["Rh", 2.96, -11.92, 0.04], ["Rh", 2.96, -11.92, 2.98], ["Rh", 3.01, -8.96, -9.0], ["Rh", 2.98, -8.99, -5.97], ["Rh", 2.98, -8.99, -2.91], ["Rh", 2.99, -8.97, 0.03], ["Rh", 3.0, -8.97, 3.0], ["Rh", 2.99, -5.99, -9.05], ["Rh", 3.02, -6.01, -6.02], ["Rh", 2.99, -6.04, -2.91], ["Rh", 2.99, -6.01, 0.06], ["Rh", 3.02, -5.99, 3.0], ["Rh", 2.98, -2.91, -5.99], ["Rh", 2.93, -2.92, -2.98], ["Rh", 2.96, -3.0, 0.06], ["Rh", 2.96, 0.03, 0.01], ["Rh", 5.99, -14.97, -6.0], ["Rh", 6.02, -14.99, -3.05], ["Rh", 6.02, -12.01, -6.01], ["Rh", 6.03, -11.98, -3.0], ["Rh", 5.97, -11.9, 0.0], ["Rh", 5.95, -11.92, 2.97], ["Rh", 6.01, -9.01, -8.99], ["Rh", 6.02, -9.02, -6.0], ["Rh", 5.98, -8.99, -2.92], ["Rh", 5.98, -8.97, 0.02], ["Rh", 5.97, -8.94, 2.97], ["Rh", 5.94, -8.97, 5.98], ["Rh", 6.01, -5.97, -9.02], ["Rh", 6.0, -5.99, -6.05], ["Rh", 5.99, -6.05, -2.92], ["Rh", 6.02, -6.02, 0.05], ["Rh", 5.97, -6.01, 2.98], ["Rh", 5.99, -2.98, -6.06], ["Rh", 6.02, -2.95, -2.95], ["Rh", 6.02, -3.03, 0.05], ["Rh", 5.94, -2.99, 3.01], ["Rh", 5.96, 0.03, 0.04], ["Rh", 8.96, -14.99, -2.99], ["Rh", 8.94, -11.97, -5.98], ["Rh", 8.94, -11.98, -3.0], ["Rh", 8.95, -11.93, -0.02], ["Rh", 9.01, -11.94, 3.03], ["Rh", 8.99, -8.98, -5.96], ["Rh", 8.97, -8.98, -2.98], ["Rh", 8.95, -8.94, 0.04], ["Rh", 9.01, -8.95, 2.97], ["Rh", 9.03, -8.99, 5.99], ["Rh", 8.95, -5.96, -8.94], ["Rh", 9.05, -5.99, -6.02], ["Rh", 9.04, -5.99, -2.93], ["Rh", 8.98, -5.99, 0.01], ["Rh", 9.01, -6.01, 2.96], ["Rh", 9.02, -3.01, -6.07], ["Rh", 9.02, -3.02, -2.9], ["Rh", 9.0, -3.03, 0.0], ["Rh", 9.02, -2.99, 3.0], ["Rh", 9.01, -0.01, 0.02], ["Rh", 11.99, -15.0, -2.96], ["Rh", 12.0, -12.0, -6.01], ["Rh", 11.99, -12.0, -2.96], ["Rh", 12.01, -11.97, 0.02], ["Rh", 11.99, -11.94, 3.02], ["Rh", 11.96, -8.91, -5.97], ["Rh", 11.95, -8.92, -2.98], ["Rh", 11.98, -8.95, 0.04], ["Rh", 11.97, -8.98, 3.0], ["Rh", 11.96, -8.97, 5.96], ["Rh", 11.97, -5.96, -8.93], ["Rh", 11.97, -5.98, -5.96], ["Rh", 11.97, -5.97, -2.98], ["Rh", 11.96, -5.99, 0.0], ["Rh", 11.98, -6.0, 2.98], ["Rh", 11.99, -6.05, 5.92], ["Rh", 12.0, -3.02, -6.0], ["Rh", 11.98, -3.01, -2.97], ["Rh", 11.94, -3.02, -0.03], ["Rh", 11.93, -3.06, 2.98], ["Rh", 11.92, -0.01, -0.05], ["Rh", 11.88, 0.02, 3.02], ["Rh", 14.94, -14.96, -2.97], ["Rh", 14.95, -12.06, -2.97], ["Rh", 14.92, -11.97, 0.01], ["Rh", 14.9, -11.91, 2.99], ["Rh", 14.91, -8.98, -6.04], ["Rh", 14.9, -8.93, -2.91], ["Rh", 14.93, -8.96, 0.05], ["Rh", 14.95, -8.97, 3.0], ["Rh", 14.98, -8.95, 5.96], ["Rh", 14.91, -5.93, -5.97], ["Rh", 14.9, -5.98, -2.98], ["Rh", 14.92, -6.02, 0.04], ["Rh", 14.96, -6.0, 3.0], ["Rh", 15.0, -6.02, 5.95], ["Rh", 14.95, -3.01, -6.01], ["Rh", 14.88, -3.01, -3.03], ["Rh", 14.92, -3.02, 0.03], ["Rh", 15.02, -3.06, 2.99], ["Rh", 14.97, 0.03, -0.03], ["Rh", 15.04, 0.02, 3.01]]}, "notes_on_the_results": {"doubts": ["In r²SCAN, PBEsol and LDA the cells differ so much that the value is over 15% unsure.", "In r²SCAN, PBEsol and LDA a higher range of η moves the value by over 20%."]}, "run_times": ["relaxations with the learned potential PET-MAD, and not DFT, 4 runs (212 atoms): 18 to 36 s each on 4 vCPUs (AMD EPYC).", "PBEsol relaxation, in VASP, 4 runs (212 atoms): 643 to 1,196 s each on 32 vCPUs (AMD EPYC).", "r²SCAN single point with optical matrix elements, in VASP, 6 runs (212 atoms): 1,139 to 2,679 s each on 32 vCPUs (AMD EPYC, Intel Xeon).", "PBEsol single point with optical matrix elements, in VASP, 6 runs (212 atoms): 793 to 2,042 s each on 32 vCPUs (AMD EPYC, Intel Xeon).", "LDA single point with optical matrix elements, in VASP, 6 runs (212 atoms): 850 to 1,785 s each on 32 vCPUs (AMD EPYC, Intel Xeon)."]}